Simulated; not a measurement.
{"guest": "F", "face": "Ti₅Si₃(0001)", "about": "F on the face and between the atoms under it. That bears on whether it gathers at the face of a growing film of Ti5Si3, or is buried in it. The face was cut from the crystal with a = 7.44, c = 5.10 Å, with Si and Ti outermost. In r²SCAN+rVV10 a thinner clean slab has a lower magnetic state, which isn't used.", "coverage": "5 F atoms in the cell, or 10.4 on each nm². One goes under the face while the others stay on their sites.", "method": "Plane-wave PAW DFT in VASP 6.6.1, with its usual datasets at 450 eV. rev-vdW-DF2 made the structures, from the proposals of the learned potential PET-MAD. RPBE, BEEF-vdW and r²SCAN+rVV10 are single points on those, with all lengths scaled to each one's own lattice. The face is an ideal one, in a small cell with no other defect, and energies are electronic unless they say otherwise. The slab is Ti28Si18, 12.8 Å thick with its lowest 16 atoms held, in a cell of 0.48 nm² by 26.3 Å. Its k-mesh is 3×3 for structures and 5×5 for energies, which are extrapolated from a Gaussian smearing of 0.2 eV, and have a dipole correction. The slab's runs have no spin, and each state was tested for a magnet from one start in rev-vdW-DF2. Against rev-vdW-DF2's, lengths are +1.1% in RPBE, +0.2% in BEEF-vdW, +0.0% in r²SCAN+rVV10. A depth is measured from the surface that a ball of radius 4 Å traces as it rolls over the film's nuclei. An atom is on the face where that is negative, shallow down to 2.15 Å, and deep from there to 4.3 Å.", "search": "PET-MAD relaxed 64 layers on the lone atom's sites, and DFT 4 of them. The layer is the lowest whose atoms all stay apart and on the face. The atom that goes under is PET-MAD's most weakly bound, among those whose removal moves no other by over 0.9 Å, if there are any. PET-MAD relaxed 156 starts of that atom, on the face and under it, and found 11 minima that leave the other atoms on their sites. DFT relaxed the lowest few of each zone. A zone's state is the lowest that ended there. Any structure in which whole planes of the film had slid was set aside, even if lower, since these values are for the unfaulted film. PET-MAD then tried 13 bands between near minima, and 48 pushes of the atom. A top is the highest saddle that DFT converged on the lowest route that was found between two states, and was followed down on both sides. A route may begin at any site on the face whose depth is less than −0.8 Å, since moves along the face are taken to be easier. A lower state or route may exist, and a hop this near the face needn't have the bulk's barrier. Last, as a test, each buried state with a film atom over 0.6 Å off its clean site was shaken at random, by about 0.08 Å an atom, and relaxed again. One such shake can miss an unstable state.", "known_errors": ["Our check against measurements, mostly quoted ones, had only lone atoms in pure metals, with no halogen and only two on a lattice site. It added the interstitials' zero-point energies. For the deepest H's energy against the enthalpy of solution in the bulk, in 14 cases (H), rev-vdW-DF2 was off by a mean 0.11 eV (24% of their mean size), and by 21% in the changes between them, which met our mark. The first figure is 42% in RPBE, 52% in BEEF-vdW and 23% in r²SCAN+rVV10. For the face's state against the deepest, beside the enthalpy of segregation, in 15 cases (C, S, Si and H), rev-vdW-DF2 was off by a mean 0.29 eV (23% of their mean size), and by 56% in the changes between them, which missed our mark. The first figure is 25% in RPBE, 25% in BEEF-vdW and 30% in r²SCAN+rVV10. Those on a lattice site were off by 0.70 eV (50%) and 0.75 eV (79%), against measurements that we had marked beforehand as weak.", "For the barriers against measured ones, most of which are of diffusion in the bulk and were set beside the inner hop's, in 15 cases (C, H, N and O), rev-vdW-DF2 was off by a mean 0.24 eV (18% of their mean size), and by 34% in the changes between them, which missed our mark. The first figure is 17% in RPBE, 19% in BEEF-vdW and 19% in r²SCAN+rVV10.", "In random samples, the differences between a case's states and tops moved by a mean 0.01 eV (1% of their mean size) and at most 0.10 eV, in 174 cases, with two more k-points each way in rev-vdW-DF2. Lone atoms' formation energies then moved by a mean 0.01 eV (1% of their mean size) and at most 0.14 eV, in 171 cases. The Bader charges' grid wasn't tested.", "Our DFT code, a second code with its own datasets, differed on the energies between states and tops by a mean 0.02 eV (1% of their mean size) and at most 0.14 eV, in 122 cases, and in r²SCAN+rVV10 by a mean 0.02 eV (1% of their mean size) and at most 0.15 eV, in 122 cases. It didn't repeat the formation energies.", "On lattice sites, a larger slab moved those differences in rev-vdW-DF2 by a mean 0.11 eV (13% of their mean size) and at most 0.53 eV, in 18 cases, and the formation energies by a mean 0.09 eV (5% of their mean size) and at most 0.59 eV, in 20 cases.", "Between the atoms, a larger slab moved those differences in rev-vdW-DF2 by a mean 0.08 eV (4% of their mean size) and at most 0.37 eV, in 9 cases, and the formation energies by a mean 0.05 eV (4% of their mean size) and at most 0.20 eV, in 9 cases.", "With three times the starts, on the same potential, 1 of 119 states and 1 of 15 tops were new or over 0.05 eV lower."], "states": {"on the face": {"mean_formation_energy_eV": {"from": "HF less ½ H2, in the gas", "rev-vdW-DF2": -1.44, "RPBE": -1.15, "BEEF-vdW": -1.36, "r²SCAN+rVV10": -1.55, "range": "0.40 eV, 29% of their mean size", "signs": "agree"}, "in_rev-vdW-DF2": {"depth_Å": -1.59, "height_over_the_clean_face's_outermost_atoms_Å": 1.59, "nearest_neighbours_Å": {"Si": [1.7]}, "nearest_other_guest_Å": 2.44, "bader_charge_e": -0.82, "largest_move_of_a_film_atom_Å": 0.67, "strain_energy_of_the_film_without_its_guests_on_the_structures_mesh_eV": 1.89, "wavenumbers_cm-1": "155 240 526", "it_and_its_neighbours_Å": "F 0.00 0.00 1.59; Si 0.79 0.29 0.11; F -0.63 -2.25 0.90; F 1.91 2.12 1.84; F -2.61 -0.47 2.03; F 1.78 -2.57 1.90"}}, "shallow": {"energy_over_that_on_the_face_eV": {"rev-vdW-DF2": -1.32, "RPBE": -1.08, "BEEF-vdW": -1.26, "r²SCAN+rVV10": -1.37, "range": "0.29 eV, 23% of their mean size", "signs": "agree"}, "in_rev-vdW-DF2": {"depth_Å": 1.45, "height_over_the_clean_face's_outermost_atoms_Å": -1.57, "nearest_neighbours_Å": {"Ti": [2.14, 2.14, 2.14], "F": [2.55]}, "nearest_other_guest_Å": 2.55, "bader_charge_e": -0.85, "largest_move_of_a_film_atom_Å": 0.61, "strain_energy_of_the_film_without_its_guests_on_the_structures_mesh_eV": 2.42, "wavenumbers_cm-1": "261 285 286", "it_and_its_neighbours_Å": "F 0.00 0.00 -1.57; Ti 0.92 1.59 -2.66; Ti 0.92 -1.59 -2.66; Ti -1.84 0.00 -2.66; F 0.00 0.00 0.99; F -1.25 -2.16 2.09; F -1.25 2.16 2.09; F 2.50 0.00 2.09"}}, "deep": {"energy_over_that_on_the_face_eV": {"rev-vdW-DF2": -0.95, "RPBE": -0.58, "BEEF-vdW": -0.82, "r²SCAN+rVV10": -1.0, "range": "0.42 eV, 50% of their mean size", "signs": "agree"}, "in_rev-vdW-DF2": {"depth_Å": 3.71, "height_over_the_clean_face's_outermost_atoms_Å": -3.9, "nearest_neighbours_Å": {"Ti": [2.27, 2.27, 2.27, 2.28, 2.28, 2.28]}, "nearest_other_guest_Å": 4.97, "bader_charge_e": -0.87, "largest_move_of_a_film_atom_Å": 0.48, "strain_energy_of_the_film_without_its_guests_on_the_structures_mesh_eV": 1.71, "wavenumbers_cm-1": "263 264 273", "it_and_its_neighbours_Å": "F 0.00 0.00 -3.90; Ti -1.85 0.00 -2.59; Ti 0.93 1.61 -2.59; Ti 0.93 -1.61 -2.59; Ti -0.94 -1.63 -5.18; Ti -0.94 1.63 -5.18; Ti 1.88 0.00 -5.18; F 0.00 0.00 1.07; F -1.22 -2.12 1.98; F -1.22 2.12 1.98; F 2.45 0.00 1.98"}}}, "barriers": {"rates": "By transition-state theory for one atom, at kT/h over the highest in free energy of the top and the two states, with no tunnelling or count of equivalent paths. Only that atom vibrates, harmonically and as in rev-vdW-DF2, with modes under 50 cm⁻¹ raised to that. At a top it has the two modes across its own motion.", "°C": [200, 300, 400], "from the face to the shallow state": {"route": "PET-MAD's route has 1 saddle.", "inward": {"barrier_eV": {"rev-vdW-DF2": 1.11, "RPBE": 0.92, "BEEF-vdW": 0.95, "r²SCAN+rVV10": 1.2, "range": "0.28 eV, 27% of their mean size"}, "rev-vdW-DF2_zero_point_change_to_the_top_eV": -0.02, "rev-vdW-DF2_prefactor_at_300_°C_per_s": "4.3e+12", "log10_rate_constant_per_s": {"rev-vdW-DF2": [1.0, 3.1, 4.5], "RPBE": [3.0, 4.7, 5.9], "BEEF-vdW": [2.6, 4.4, 5.6], "r²SCAN+rVV10": [0.0, 2.2, 3.8], "range": [3.0, 2.5, 2.1]}}, "outward": {"barrier_eV": {"rev-vdW-DF2": 2.42, "RPBE": 2.0, "BEEF-vdW": 2.21, "r²SCAN+rVV10": 2.57, "range": "0.57 eV, 25% of their mean size"}, "rev-vdW-DF2_zero_point_change_to_the_top_eV": -0.01, "rev-vdW-DF2_prefactor_at_300_°C_per_s": "5.0e+12", "log10_rate_constant_per_s": {"rev-vdW-DF2": [-13.0, -8.5, -5.3], "RPBE": [-8.5, -4.8, -2.2], "BEEF-vdW": [-10.8, -6.7, -3.8], "r²SCAN+rVV10": [-14.6, -9.8, -6.5], "range": [6.1, 5.0, 4.3]}}, "top_in_rev-vdW-DF2": {"depth_Å": -0.4, "height_over_the_clean_face's_outermost_atoms_Å": 0.56, "nearest_neighbours_Å": {"Ti": [1.94, 2.06], "F": [2.38]}, "nearest_other_guest_Å": 2.38, "bader_charge_e": -0.78, "largest_move_of_a_film_atom_Å": 1.71, "strain_energy_of_the_film_without_its_guests_on_the_structures_mesh_eV": 5.28, "wavenumbers_cm-1": "240 430", "it_and_its_neighbours_Å": "F 0.00 0.00 0.56; Ti -1.77 -0.39 1.26; Ti 1.84 0.88 0.28; F -1.19 1.23 2.22; F -2.58 -1.12 2.66; F 2.12 -2.70 2.20; F 2.21 0.78 2.02"}, "minima_on_its_two_sides_in_rev-vdW-DF2": {"outer": {"is": "on the face", "depth_Å": -1.59, "eV_against_the_top_on_the_structures_mesh": -1.1}, "inner": {"is": "shallow", "depth_Å": 1.46, "eV_against_the_top_on_the_structures_mesh": -2.38}}}, "from the shallow state to the deep state": {"route": "PET-MAD's route has 1 saddle.", "inward": {"barrier_eV": {"rev-vdW-DF2": 1.42, "RPBE": 1.38, "BEEF-vdW": 1.43, "r²SCAN+rVV10": 1.46, "range": "0.08 eV, 6% of their mean size"}, "rev-vdW-DF2_zero_point_change_to_the_top_eV": 0.0, "rev-vdW-DF2_prefactor_at_300_°C_per_s": "3.4e+12", "log10_rate_constant_per_s": {"rev-vdW-DF2": [-2.7, 0.0, 1.8], "RPBE": [-2.2, 0.4, 2.2], "BEEF-vdW": [-2.7, -0.1, 1.8], "r²SCAN+rVV10": [-3.0, -0.3, 1.6], "range": [0.8, 0.7, 0.6]}}, "outward": {"barrier_eV": {"rev-vdW-DF2": 1.06, "RPBE": 0.88, "BEEF-vdW": 0.99, "r²SCAN+rVV10": 1.09, "range": "0.21 eV, 21% of their mean size"}, "rev-vdW-DF2_zero_point_change_to_the_top_eV": 0.0, "rev-vdW-DF2_prefactor_at_300_°C_per_s": "3.1e+12", "log10_rate_constant_per_s": {"rev-vdW-DF2": [1.2, 3.1, 4.5], "RPBE": [3.1, 4.7, 5.9], "BEEF-vdW": [1.9, 3.8, 5.1], "r²SCAN+rVV10": [0.8, 2.9, 4.3], "range": [2.3, 1.8, 1.6]}}, "top_in_rev-vdW-DF2": {"depth_Å": 2.63, "height_over_the_clean_face's_outermost_atoms_Å": -2.79, "nearest_neighbours_Å": {"Ti": [2.0, 2.0, 2.0]}, "nearest_other_guest_Å": 2.6, "bader_charge_e": -0.82, "largest_move_of_a_film_atom_Å": 0.58, "strain_energy_of_the_film_without_its_guests_on_the_structures_mesh_eV": 2.34, "wavenumbers_cm-1": "434 436", "it_and_its_neighbours_Å": "F 0.00 0.00 -2.79; Ti -1.99 0.00 -2.56; Ti 0.99 1.72 -2.56; Ti 0.99 -1.72 -2.57; F 0.00 0.00 -0.19; F -1.03 -1.79 2.15; F -1.03 1.79 2.15; F 2.06 0.00 2.15"}, "minima_on_its_two_sides_in_rev-vdW-DF2": {"outer": {"is": "shallow", "depth_Å": 1.44, "eV_against_the_top_on_the_structures_mesh": -1.41}, "inner": {"is": "deep", "depth_Å": 3.72, "eV_against_the_top_on_the_structures_mesh": -1.08}}}}, "doubts": ["Some of these results are doubtful; see the notes after them."], "notes_on_the_results": {"doubts": ["The state on the face isn't the lowest that was found. A structure with one of the layer's guests under the face lies 1.28 eV lower, in rev-vdW-DF2 on the structures' mesh, and such structures weren't sought for themselves."]}, "run_times": ["rev-vdW-DF2 single points on a crystal at several volumes in VASP (16 atoms): 1,258 s on 16 vCPUs (Intel Xeon).", "RPBE single points on a crystal at several volumes in VASP (16 atoms): 595 s on 16 vCPUs (AMD EPYC).", "BEEF-vdW single points on a crystal at several volumes in VASP (16 atoms): 1,285 s on 16 vCPUs (Intel Xeon).", "r²SCAN+rVV10 single points on a crystal at several volumes in VASP (16 atoms): 1,272 s on 16 vCPUs (Intel Xeon).", "a search with the learned potential PET-MAD, 9 runs (46 to 51 atoms): 4 to 1,838 s each on 16 vCPUs (AMD EPYC, Intel Xeon).", "rev-vdW-DF2 relaxation of a slab in VASP, with the learned potential PET-MAD choosing the steps, 12 runs (46 to 51 atoms): 555 to 1,474 s each on 16 vCPUs (AMD EPYC, Intel Xeon).", "rev-vdW-DF2 single point on a slab in VASP, with Bader's charges by critic2, 7 runs (46 to 51 atoms): 789 to 1,485 s each on 16 vCPUs (AMD EPYC, Intel Xeon).", "RPBE, BEEF-vdW and r²SCAN+rVV10 single points on a slab in VASP, 6 runs (46 to 51 atoms): 3,523 to 7,431 s each on 16 vCPUs (AMD EPYC, Intel Xeon).", "rev-vdW-DF2 test for spin in VASP (46 atoms): 6,282 s on 16 vCPUs (Intel Xeon).", "rev-vdW-DF2 test for spin, force constants of a guest, and single point without it in VASP, 5 runs (51 atoms): 2,357 to 4,674 s each on 16 vCPUs (AMD EPYC, Intel Xeon).", "rev-vdW-DF2 search for a saddle in VASP, with the learned potential PET-MAD choosing the steps, 2 runs (51 atoms): 1,941 to 2,108 s each on 16 vCPUs (AMD EPYC).", "rev-vdW-DF2 relaxations from a saddle's two sides in VASP, with the learned potential PET-MAD choosing the steps, 2 runs (51 atoms): 3,293 to 4,811 s each on 16 vCPUs (AMD EPYC).", "rev-vdW-DF2 relaxation of a molecule, and its single points in four functionals, in VASP, 2 runs (2 atoms): 132 to 278 s each on 16 vCPUs (AMD EPYC, Intel Xeon)."]}